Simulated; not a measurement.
{"formula": "Pd8Sn2Bi", "space_group": "Immm", "property": "optical response and colour of a metal", "method": {"name": "r²SCAN", "program": "dft", "known_error": "In our tests on 21 metals, its reflectance near 633 nm missed the measured one by 4 percentage points in the median, but by 19 to 28 in copper, TiN and AuAl₂, and in an earlier test by 38 in VN."}, "notes": ["The spectrum is that of independent particles, without local fields or spin–orbit coupling. The free electrons' damping isn't calculated, but taken as 0.1 eV. The transitions between bands are smeared by 0.1 eV, and their lifetimes, which would smooth peaks and dips, are left out.", "A reflectance is a flat surface's at normal incidence, and the colour is that of its mirror reflection in daylight. They and ε are means over polarisations. The film is free-standing and has that mean ε, and the sunlight is AM1.5G. The sphere is far smaller than the wavelength, and a value for a range is a mean over photon energy.", "The lowest plasmon is taken as the first energy at which ε₁ rises through zero with an ε₂ under 2, or under 5 if that zero is sharp."], "values": {"unscreened_plasma_energy_of_free_electrons_eV": 4.2, "least_unscreened_plasma_energy_over_polarisations_eV": 3.65, "polarisation_of_plasmon_and_onset": "along b", "lowest_plasmon_eV": null, "interband_onset_eV": null, "reflectance_percent": {"450 nm": 53, "550 nm": 61, "633 nm": 63, "650 nm": 63}, "permittivity_at_633_nm": {"ε1": -8.2, "ε2": 19}, "interband_ε2": {"0.5 eV": 83, "0.75 eV": 59, "1 eV": 45, "1.25 eV": 31, "1.5 eV": 23, "2 eV": 18, "3 eV": 8.9, "5 eV": 6.4}, "plasmonic_quality_−ε1/ε2_at_633_nm": 0.43, "colour_CIELAB": {"L*": 82, "a*": -1, "b*": 7, "C*": 7}, "sunlight_absorbed_by_an_opaque_piece_percent": 36, "daylight_through_a_10_nm_film_percent": 27, "width_of_hyperbolic_range_eV": 0.0, "absorption_of_a_small_sphere_in_water_um2_per_um3": {"400 to 700 nm": 21, "700 to 1350 nm": 4.7}, "mean_interband_ε2_from_800_to_2500_nm": 46}, "structure": {"cell": {"a": 4.096, "b": 7.494, "c": 12.37}, "sites": [["Pd", "4g", 0, 0.2944, 0], ["Pd", "4i", 0, 0, 0.1572], ["Pd", "8l", 0, 0.2334, 0.3348], ["Sn", "4j", 0.5, 0, 0.3229], ["Bi", "2b", 0, 0.5, 0.5]], "relaxed_in": "r²SCAN", "starting_structure": "a calculated one from the Alexandria database"}, "ground_state": {"method": "r²SCAN", "program": "dft", "energy_above_hull_meV_per_atom": 48, "magnetic_order": "none"}, "notes_on_the_results": {"notes": ["The free electrons' plasma energy is 4.20 eV (3.7 along a, 4.5 along b and 4.4 along c). The plasmon is given for light polarised along b, where the crystal conducts best. That polarisation's ε₁ first rises through zero at 4.72 eV, but with an ε₂ of 6.1 that is too damped to count as a plasmon. That polarisation has no plasmon up to 24 eV.", "For light polarised along b, the ε₂ of the transitions between bands is already over 1 at 0.3 eV, the lowest energy that is looked at, so no onset is given.", "At 633 nm, depending on the polarisation, it reflects 61% along a, 62% along b and 64% along c, a contrast of 3 points.", "The absorption of a small sphere of it in water has no strong, clear peak between 0.5 and 5 eV, but rises to 63 μm² per μm³ by 5 eV. The sphere's plasmon needs ε₁ near −3.5 and a small ε₂.", "From 6.38 eV to 7.82 eV, ε₁ is negative for one polarisation and positive for another, and that is the widest of several such stretches. But to count as hyperbolic it has to be larger in size than ε₂ in both, and no such range is 0.05 eV wide. Within that stretch it comes nearest at 7.32 eV, where ε is 0.43 + 4.2i along a, −0.39 + 3.4i along b and 0.14 + 4.3i along c."]}, "run_times": {"this_property": ["r²SCAN single point with independent-particle optics (11 atoms, 324 k-points, 162-point k-mesh for the optics, 192 bands, k·p interpolation between the k-points): 2.4 min on 4 vCPUs (Intel Xeon)."]}}